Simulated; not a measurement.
{"subject": "A step of wet etching: the Sn–O bond of Sn(OH)₃–OZn(OH)(H₂O)₂, attacked in water by H₂O₂, keeping its O–O bond, with 3 further water molecules", "context": "The cluster is a free molecule that stands for one site of an oxide of In, Ga, Zn or Sn, such as IGZO or ITO, with no lattice to hold it. A metal starts with at most four neighbours here, fewer than it has in many solids, and so may react far more easily than its film. Its levels include its uptake of water, which is taken to be fast, so they aren't like for like with a nonmetal's. It can take up only the case's own few waters, which it shares with any second metal, so it may still have too few. The etchant is met in peroxide baths. Clusters and etchants are crossed systematically, so this needn't be a workable etch, and one step's rate isn't a film's etch rate.", "cluster_smiles": "[OH][Zn](<-[OH2])(<-[OH2])[O:2][Sn:1]([OH])([OH])[OH]", "etchant_smiles": "[OH:3]O", "numbered_atoms": "1 is the centre, 2 leaves it, and 3 or an atom like it attacks. Protons on N, O, S and halogens are free to move, so the names are of the starting forms.", "total_charge": 0, "method": {"search": "A learned potential (OrbMol-v2), with a correction for the solvent that we fitted to DFT, searched at random for the complexes, intermediates and saddles, with protons passing directly or by way of the other molecules. It kept only paths on which the named etchant breaks the named bond, though a water may bind the centre too, and which leave the cluster's other bonds whole. So an attack by another of the molecules, on another bond or on a capping group may be faster. It also left out structures with a further bridge to a metal, which can be much lower. Most of that search ran on a quicker network that we taught to copy the potential, which then refined the lowest. A second search tried more of the waters on each metal, and other ways of sharing them and their protons, at the minima and saddles of the likelier paths, and a third did so again at those that then seemed to decide the barrier. DFT converged those that seemed clearly lower, and ωB97M-V chose among them. B3LYP-D4 binds each of a metal's ligands about 10 kJ/mol more weakly than ωB97M-V. That, and its liking for H₃O⁺, were then allowed for in choosing those forms, the paths and the side wells. All structures are closed shells, so no path by way of radicals, or of the solid's own electrons and holes, was searched.", "structures_and_vibrations": "B3LYP-D4 in PySCF, in a C-PCM continuum of water with SMD's radii (but at least 2 Å for metals), then converged the lowest candidates, followed each saddle downhill to both its ends by relaxations in short steps, and gave the vibrations, by differences of its forces. Its basis is def2-SVP on H to F, and def2-TZVP on heavier atoms without the main groups' f functions, with diffuse functions on N, chalcogens and halogens. Every structure, vibration and energy here is from DFT or beyond. ", "energies": "Final energies are single points by PySCF, in the def2-TZVPD basis with density fitting, in SMD's continuum of water at 25 °C, with SMD18's radii for Br and I and at least 2 Å for each metal. Elements past Kr have def2's scalar-relativistic core potentials, and there is no other relativity, no spin–orbit coupling and no counterpoise correction. The second continuum is C-PCM, with 1.2 times the van der Waals radii (1.32 Å for H, and at least 2.4 Å for metals) and no surface tensions. The values in a vacuum are on the same structures. There most ions with two or more negative charges don't bind their last electrons, which only the basis holds in. CCSD(T) is a composite estimate of its basis limit in a vacuum, with ωB97M-V's solvation energy added: Hartree–Fock in quadruple zeta, MP2's correlation extrapolated from triple and quadruple zeta (both by PySCF), and Psi4's DLPNO-CCSD(T) less its local MP2 in triple zeta, with its normal cut-offs, but for a tight one on pairs and looser ones on triples. The bases are jun-cc-pV(n+d)Z for H, B to F and Al to Cl, cc-pwCVnZ for the d block, and aug-cc-pwCVnZ less its highest diffuse shell for the heavier p block, with core potentials from Cu on. The d block's outer cores and the heavier p block's d shells are correlated, and other cores are frozen. On 14 small reactions of ours, the local approximation was 0.014 eV (0.6% of their mean size) from canonical CCSD(T) on average, and at most 0.04 eV (3%), and bound every complex a little too weakly.", "charges_and_bond_orders": "Charges, Wiberg's bond orders (both in intrinsic atomic orbitals) and frontier levels are ωB97M-V's in SMD. Atoms are numbered by their lines in that point's own structure, and angles are in degrees.", "free_energies": "A free energy adds to each method's energy the zero-point and thermal terms of a rigid rotor and harmonic oscillator, with Grimme's free-rotor entropy for soft modes, at 1 mol/L. Each state is the lowest arrangement that was found for it, with no symmetry number or entropy of conformers, so values are for one bond. Changes of conformer and of hydrogen bonds, the moves of protons away from an intermediate's centre or within the reactants' and products' complexes, and a metal's uptake of water are all taken to be fast.", "barriers_and_rates": "The barrier is the largest rise in free energy along the path, from the separate reactants, their complex, or any intermediate that is reached before that rise's top. B3LYP-D4, with estimated thermal terms, judges which minima off the path are so reached. But where such a minimum seemed deep enough to raise the barrier, and its way in lay within about 30 kJ/mol of that top, ωB97M-V at 25 °C settles it for all methods. Every method's barrier is along the path that is lowest by ωB97M-V, which needn't be its own lowest. Rates are Eyring's, with no tunnelling or recrossing. The continuum is that of pure water at 25 °C at every temperature, which is a rough stand-in for a hot or concentrated bath, and its own entropy is counted in the energy. Bringing molecules together costs a gas's entropy here, so a barrier from the separate reactants probably grows too fast with temperature, by roughly 15 kJ/mol in 100 K, and these rates give no reliable activation energy."}, "known_errors": "These calculations missed their check against measurements, in every method. On 31 measured rates of molecules in water, ωB97M-V's barriers are 13 kJ/mol (17%) off on average, which is over a hundredfold in rate. It orders 49 of 53 clearly different pairs of molecules' rates rightly, but its differences are about as far off as the measured ones are large. Against 19 etch rates of Si, Ge and their compounds, each taken as one site's barrier, it's 27 kJ/mol (30%) off, and orders only 16 of 21 clear pairs rightly, so it doesn't predict selectivities. Its 22 activation energies are 30 kJ/mol (51%) too low on average. No molecule tested an oxidation, fluoride's attack on Si, or any bond of Si or Ge but Si–O, and nothing tested HfO₂, ZrO₂, a low-k film or any III–V compound but AlN. For metals, ωB97M-V's barriers are 15 kJ/mol (29%) too low on average for eight exchanges on dissolved Al and Ga. Against nine etch rates of metals' oxides they are 44 (54%) too low, and order only 8 of 14 clear pairs rightly. In our own tests, three new searches in place of the one, with an earlier and less thorough way of following them up, moved 102 barriers by 4 kJ/mol (6%) on average, 13 of them by over 10, and by at most 26. Converging and vibrating the structures again in a triple-zeta basis on every atom moved 21 smaller cases' barriers by 1.2 kJ/mol (1.4%) on average, and by at most 4. The forces leave out the grid's response. Adding it, on a finer grid, moved 34 structures' free energies by 0.3 kJ/mol on average (0.4% of a typical barrier), and by at most 3.", "separate_reactants": {"about": "The zero of every level is the cluster alone at 1 mol/L, and the etchant together with its waters at 1 mol/L, each in the continuum. Its metal has taken up no more water there, so the other levels include any that it then binds.", "cluster": {"centre": "Sn6", "centre's_charge": 1.97, "centre's_neighbours": [{"atoms": "Sn6–O5", "group": "O(Zn), which leaves", "length_ang": 1.933, "bond_order": 0.9, "charge": -1.22, "hydrogen_bonds_accepted": 0}, {"atoms": "Sn6–O7", "group": "OH", "length_ang": 1.982, "bond_order": 0.71, "charge": -0.91, "hydrogen_bonds_accepted": 0, "angle_from_the_leaving_atom": 121}, {"atoms": "Sn6–O8", "group": "OH", "length_ang": 2.014, "bond_order": 0.61, "charge": -0.91, "hydrogen_bonds_accepted": 1, "angle_from_the_leaving_atom": 104}, {"atoms": "Sn6–O9", "group": "OH", "length_ang": 2.008, "bond_order": 0.62, "charge": -0.9, "hydrogen_bonds_accepted": 1, "angle_from_the_leaving_atom": 104}], "highest_filled_eV": -10.259, "lowest_empty_eV": -0.176}, "etchant_with_its_waters": {"molecules": "H₂O₂ + 3 H₂O", "highest_filled_eV": -10.452}}, "mechanism": "binding first: the metal takes a new group, beside its waters or in place of one, and the bond breaks afterwards", "lowest_path_found": [{"point": "the reactants' complex", "molecules": "SnZnH₁₄O₁₀ + H₂O₂", "free_energy_at_25_C_kJ_per_mol": {"ωB97M-V": -103.0, "PBE0-D3(BJ)": -91.5, "r²SCAN-D4": -115.7, "LC-ωPBE-D3(BJ)": -98.4, "ωB97M-V in C-PCM": -113.9}, "energy_without_thermal_terms_by_ωB97M-V_kJ_per_mol": -175.3, "centre": "Sn6", "centre's_charge": 1.92, "centre's_neighbours": [{"atoms": "Sn6–O5", "group": "OH(Zn), which leaves", "length_ang": 2.128, "bond_order": 0.42, "charge": -1.0, "hydrogen_bonds_accepted": 0}, {"atoms": "Sn6–O7", "group": "OH", "length_ang": 2.059, "bond_order": 0.56, "charge": -0.99, "hydrogen_bonds_accepted": 0, "angle_from_the_leaving_atom": 173}, {"atoms": "Sn6–O8", "group": "OH", "length_ang": 2.129, "bond_order": 0.43, "charge": -0.85, "hydrogen_bonds_accepted": 2, "angle_from_the_leaving_atom": 88}, {"atoms": "Sn6–O9", "group": "OH", "length_ang": 2.06, "bond_order": 0.55, "charge": -0.99, "hydrogen_bonds_accepted": 0, "angle_from_the_leaving_atom": 92}, {"atoms": "Sn6–O13", "group": "OH", "length_ang": 2.09, "bond_order": 0.49, "charge": -0.92, "hydrogen_bonds_accepted": 1, "angle_from_the_leaving_atom": 84}, {"atoms": "Sn6–O14", "group": "OH", "length_ang": 2.09, "bond_order": 0.49, "charge": -0.91, "hydrogen_bonds_accepted": 1, "angle_from_the_leaving_atom": 84}]}, {"point": "saddle 1", "what": "Between the two ends of its descents, Sn6–O10 forms.", "unstable_mode_per_cm": "73i", "that_mode_mostly_changes": ["Sn6–O10"], "free_energy_at_25_C_kJ_per_mol": {"ωB97M-V": -60.6, "PBE0-D3(BJ)": -58.4, "r²SCAN-D4": -71.0, "LC-ωPBE-D3(BJ)": -60.2, "ωB97M-V in C-PCM": -77.2}, "energy_without_thermal_terms_by_ωB97M-V_kJ_per_mol": -133.6, "centre": "Sn6", "centre's_charge": 1.96, "centre's_neighbours": [{"atoms": "Sn6–O5", "group": "OH(Zn), which leaves", "length_ang": 2.088, "bond_order": 0.48, "charge": -0.99, "hydrogen_bonds_accepted": 0}, {"atoms": "Sn6–O7", "group": "OH", "length_ang": 2.038, "bond_order": 0.61, "charge": -0.96, "hydrogen_bonds_accepted": 0, "angle_from_the_leaving_atom": 172}, {"atoms": "Sn6–O8", "group": "OH", "length_ang": 2.03, "bond_order": 0.58, "charge": -0.9, "hydrogen_bonds_accepted": 1, "angle_from_the_leaving_atom": 88}, {"atoms": "Sn6–O9", "group": "OH", "length_ang": 2.028, "bond_order": 0.6, "charge": -0.9, "hydrogen_bonds_accepted": 1, "angle_from_the_leaving_atom": 84}, {"atoms": "Sn6–O10", "group": "OH(O)", "length_ang": 3.203, "bond_order": 0.05, "charge": -0.47, "hydrogen_bonds_accepted": 0, "angle_from_the_leaving_atom": 73}, {"atoms": "Sn6–O13", "group": "OH", "length_ang": 2.026, "bond_order": 0.59, "charge": -0.9, "hydrogen_bonds_accepted": 1, "angle_from_the_leaving_atom": 87}]}, {"point": "intermediate 1", "what": "an intermediate with the bond whole, and a new group other than water on the metal", "molecules": "SnZnH₁₂O₁₀ + 2 H₂O", "free_energy_at_25_C_kJ_per_mol": {"ωB97M-V": -83.8, "PBE0-D3(BJ)": -81.0, "r²SCAN-D4": -102.0, "LC-ωPBE-D3(BJ)": -83.9, "ωB97M-V in C-PCM": -103.5}, "energy_without_thermal_terms_by_ωB97M-V_kJ_per_mol": -151.4, "centre": "Sn6", "centre's_charge": 1.92, "centre's_neighbours": [{"atoms": "Sn6–O5", "group": "OH(Zn), which leaves", "length_ang": 2.108, "bond_order": 0.45, "charge": -1.0, "hydrogen_bonds_accepted": 0}, {"atoms": "Sn6–O7", "group": "OH", "length_ang": 2.038, "bond_order": 0.59, "charge": -0.97, "hydrogen_bonds_accepted": 0, "angle_from_the_leaving_atom": 172}, {"atoms": "Sn6–O8", "group": "OH", "length_ang": 2.063, "bond_order": 0.53, "charge": -0.9, "hydrogen_bonds_accepted": 1, "angle_from_the_leaving_atom": 91}, {"atoms": "Sn6–O9", "group": "OH", "length_ang": 2.06, "bond_order": 0.54, "charge": -0.92, "hydrogen_bonds_accepted": 1, "angle_from_the_leaving_atom": 84}, {"atoms": "Sn6–O10", "group": "OH(O)", "length_ang": 2.338, "bond_order": 0.27, "charge": -0.44, "hydrogen_bonds_accepted": 0, "angle_from_the_leaving_atom": 83}, {"atoms": "Sn6–O13", "group": "OH", "length_ang": 2.047, "bond_order": 0.55, "charge": -0.92, "hydrogen_bonds_accepted": 1, "angle_from_the_leaving_atom": 85}]}, {"point": "saddle 2", "what": "Between the two ends of its descents, H25 moves from O10 to O12 and H29 moves from O12 to O14.", "unstable_mode_per_cm": "845i", "that_mode_mostly_changes": ["O12–H25", "O10–H25", "O14–H29", "O12–H29"], "free_energy_at_25_C_kJ_per_mol": {"ωB97M-V": -68.6, "PBE0-D3(BJ)": -61.6, "r²SCAN-D4": -91.9, "LC-ωPBE-D3(BJ)": -67.1, "ωB97M-V in C-PCM": -81.4}, "energy_without_thermal_terms_by_ωB97M-V_kJ_per_mol": -123.2, "centre": "Sn6", "centre's_charge": 1.92, "centre's_neighbours": [{"atoms": "Sn6–O5", "group": "OH(Zn), which leaves", "length_ang": 2.105, "bond_order": 0.45, "charge": -0.99, "hydrogen_bonds_accepted": 0}, {"atoms": "Sn6–O7", "group": "OH", "length_ang": 2.078, "bond_order": 0.51, "charge": -0.93, "hydrogen_bonds_accepted": 1, "angle_from_the_leaving_atom": 87}, {"atoms": "Sn6–O8", "group": "OH", "length_ang": 2.036, "bond_order": 0.58, "charge": -0.98, "hydrogen_bonds_accepted": 0, "angle_from_the_leaving_atom": 94}, {"atoms": "Sn6–O9", "group": "OH", "length_ang": 2.082, "bond_order": 0.49, "charge": -0.88, "hydrogen_bonds_accepted": 2, "angle_from_the_leaving_atom": 84}, {"atoms": "Sn6–O10", "group": "OH(O)", "length_ang": 2.262, "bond_order": 0.31, "charge": -0.46, "hydrogen_bonds_accepted": 0, "angle_from_the_leaving_atom": 87}, {"atoms": "Sn6–O13", "group": "OH", "length_ang": 2.044, "bond_order": 0.58, "charge": -0.97, "hydrogen_bonds_accepted": 0, "angle_from_the_leaving_atom": 175}], "other_changing_bonds": [{"atoms": "O10–H25", "length_ang": 1.179, "bond_order": 0.45}, {"atoms": "O12–H25", "length_ang": 1.242, "bond_order": 0.4}, {"atoms": "O12–H29", "length_ang": 1.122, "bond_order": 0.52}, {"atoms": "O14–H29", "length_ang": 1.32, "bond_order": 0.34}]}, {"point": "intermediate 2", "what": "an intermediate with the bond whole, and a new group other than water on the metal", "molecules": "SnZnH₁₄O₁₁ + H₂O", "free_energy_at_25_C_kJ_per_mol": {"ωB97M-V": -103.1, "PBE0-D3(BJ)": -91.5, "r²SCAN-D4": -117.0, "LC-ωPBE-D3(BJ)": -97.4, "ωB97M-V in C-PCM": -114.6}, "energy_without_thermal_terms_by_ωB97M-V_kJ_per_mol": -172.9, "centre": "Sn6", "centre's_charge": 1.91, "centre's_neighbours": [{"atoms": "Sn6–O5", "group": "OH(Zn), which leaves", "length_ang": 2.14, "bond_order": 0.42, "charge": -0.99, "hydrogen_bonds_accepted": 0}, {"atoms": "Sn6–O7", "group": "OH", "length_ang": 2.052, "bond_order": 0.57, "charge": -0.98, "hydrogen_bonds_accepted": 0, "angle_from_the_leaving_atom": 175}, {"atoms": "Sn6–O8", "group": "OH", "length_ang": 2.086, "bond_order": 0.49, "charge": -0.9, "hydrogen_bonds_accepted": 1, "angle_from_the_leaving_atom": 92}, {"atoms": "Sn6–O9", "group": "OH", "length_ang": 2.074, "bond_order": 0.52, "charge": -0.94, "hydrogen_bonds_accepted": 1, "angle_from_the_leaving_atom": 88}, {"atoms": "Sn6–O10", "group": "O(O)", "length_ang": 2.147, "bond_order": 0.43, "charge": -0.57, "hydrogen_bonds_accepted": 1, "angle_from_the_leaving_atom": 87}, {"atoms": "Sn6–O13", "group": "OH", "length_ang": 2.068, "bond_order": 0.51, "charge": -0.91, "hydrogen_bonds_accepted": 1, "angle_from_the_leaving_atom": 82}]}, {"point": "saddle 3", "what": "Between the two ends of its descents, Sn6–O5 breaks.", "unstable_mode_per_cm": "89i", "that_mode_mostly_changes": ["O5–Sn6"], "free_energy_at_25_C_kJ_per_mol": {"ωB97M-V": -51.8, "PBE0-D3(BJ)": -44.4, "r²SCAN-D4": -68.4, "LC-ωPBE-D3(BJ)": -45.3, "ωB97M-V in C-PCM": -66.0}, "energy_without_thermal_terms_by_ωB97M-V_kJ_per_mol": -123.7, "centre": "Sn6", "centre's_charge": 1.92, "centre's_neighbours": [{"atoms": "Sn6–O5", "group": "OH(Zn), which leaves", "length_ang": 3.179, "bond_order": 0.06, "charge": -1.06, "hydrogen_bonds_accepted": 1}, {"atoms": "Sn6–O7", "group": "OH", "length_ang": 2.044, "bond_order": 0.56, "charge": -0.9, "hydrogen_bonds_accepted": 1, "angle_from_the_leaving_atom": 77}, {"atoms": "Sn6–O8", "group": "OH", "length_ang": 2.039, "bond_order": 0.6, "charge": -0.96, "hydrogen_bonds_accepted": 0, "angle_from_the_leaving_atom": 76}, {"atoms": "Sn6–O9", "group": "OH", "length_ang": 2.016, "bond_order": 0.63, "charge": -0.95, "hydrogen_bonds_accepted": 0, "angle_from_the_leaving_atom": 171}, {"atoms": "Sn6–O10", "group": "O(O)", "length_ang": 2.086, "bond_order": 0.52, "charge": -0.55, "hydrogen_bonds_accepted": 1, "angle_from_the_leaving_atom": 64}, {"atoms": "Sn6–O13", "group": "OH", "length_ang": 2.063, "bond_order": 0.53, "charge": -0.89, "hydrogen_bonds_accepted": 1, "angle_from_the_leaving_atom": 95}]}, {"point": "the products' complex", "molecules": "SnH₆O₇²⁻ + ZnH₁₀O₅²⁺", "free_energy_at_25_C_kJ_per_mol": {"ωB97M-V": -74.8, "PBE0-D3(BJ)": -63.4, "r²SCAN-D4": -89.3, "LC-ωPBE-D3(BJ)": -69.9, "ωB97M-V in C-PCM": -76.4}, "energy_without_thermal_terms_by_ωB97M-V_kJ_per_mol": -137.3, "centre": "Sn6", "centre's_charge": 1.91, "centre's_neighbours": [{"atoms": "Sn6–O5", "group": "OH₂(Zn), which leaves", "length_ang": 4.075, "bond_order": 0, "charge": -0.86, "hydrogen_bonds_accepted": 0}, {"atoms": "Sn6–O7", "group": "OH", "length_ang": 2.087, "bond_order": 0.48, "charge": -0.9, "hydrogen_bonds_accepted": 1}, {"atoms": "Sn6–O8", "group": "OH", "length_ang": 2.098, "bond_order": 0.48, "charge": -0.95, "hydrogen_bonds_accepted": 1}, {"atoms": "Sn6–O9", "group": "OH", "length_ang": 2.061, "bond_order": 0.55, "charge": -0.99, "hydrogen_bonds_accepted": 0}, {"atoms": "Sn6–O10", "group": "O(O)", "length_ang": 2.172, "bond_order": 0.4, "charge": -0.55, "hydrogen_bonds_accepted": 1}, {"atoms": "Sn6–O13", "group": "OH", "length_ang": 2.054, "bond_order": 0.56, "charge": -0.99, "hydrogen_bonds_accepted": 0}, {"atoms": "Sn6–O14", "group": "OH", "length_ang": 2.092, "bond_order": 0.48, "charge": -0.9, "hydrogen_bonds_accepted": 1}]}], "barrier": {"at_25_C_kJ_per_mol": {"ωB97M-V": 51.3, "PBE0-D3(BJ)": 47.1, "r²SCAN-D4": 48.6, "LC-ωPBE-D3(BJ)": 53.1, "ωB97M-V in C-PCM": 48.6}, "range_over_the_methods_kJ_per_mol": 6.0, "that_range_as_percent_of_ωB97M-V's_barrier": 12, "by_ωB97M-V_it_runs": "from intermediate 2 to saddle 3", "its_parts_by_ωB97M-V_kJ_per_mol": {"energy_in_a_vacuum": -11.0, "the_continuum": 60.2, "zero_point_energy": 0.1, "thermal_enthalpy": -1.8, "minus_T_times_entropy": 3.7}, "the_same_rise_by_the_structures'_B3LYP-D4_kJ_per_mol": 45.0}, "rates": [{"celsius": 25, "barrier_by_ωB97M-V_kJ_per_mol": 51.3, "log10_of_the_rate_per_second_with_1_mol_per_L_of_etchant": {"ωB97M-V": 3.8, "PBE0-D3(BJ)": 4.5, "r²SCAN-D4": 4.3, "LC-ωPBE-D3(BJ)": 3.5, "ωB97M-V in C-PCM": 4.3}}, {"celsius": 80, "barrier_by_ωB97M-V_kJ_per_mol": 52.0, "log10_of_the_rate_per_second_with_1_mol_per_L_of_etchant": {"ωB97M-V": 5.2, "PBE0-D3(BJ)": 5.8, "r²SCAN-D4": 5.6, "LC-ωPBE-D3(BJ)": 5.0, "ωB97M-V in C-PCM": 5.6}}], "another_path": {"mechanism": "binding first: the metal takes a new group, beside its waters or in place of one, and the bond breaks afterwards", "points": ["the reactants' complex", {"point": "saddle 4", "what": "Between the two ends of its descents, Sn6–O10 forms and H18 moves from O10 to O12.", "unstable_mode_per_cm": "71i", "that_mode_mostly_changes": ["Sn6–O10"], "free_energy_at_25_C_kJ_per_mol": {"ωB97M-V": -64.8, "PBE0-D3(BJ)": -56.3, "r²SCAN-D4": -73.6, "LC-ωPBE-D3(BJ)": -60.7, "ωB97M-V in C-PCM": -79.5}, "energy_without_thermal_terms_by_ωB97M-V_kJ_per_mol": -127.3, "centre": "Sn6", "centre's_charge": 1.96, "centre's_neighbours": [{"atoms": "Sn6–O5", "group": "OH(Zn), which leaves", "length_ang": 2.099, "bond_order": 0.47, "charge": -0.98, "hydrogen_bonds_accepted": 0}, {"atoms": "Sn6–O7", "group": "OH", "length_ang": 2.026, "bond_order": 0.58, "charge": -0.9, "hydrogen_bonds_accepted": 1, "angle_from_the_leaving_atom": 84}, {"atoms": "Sn6–O8", "group": "OH", "length_ang": 2.039, "bond_order": 0.6, "charge": -0.96, "hydrogen_bonds_accepted": 0, "angle_from_the_leaving_atom": 175}, {"atoms": "Sn6–O9", "group": "OH", "length_ang": 2.037, "bond_order": 0.58, "charge": -0.9, "hydrogen_bonds_accepted": 1, "angle_from_the_leaving_atom": 85}, {"atoms": "Sn6–O10", "group": "OH(O)", "length_ang": 3.361, "bond_order": 0.04, "charge": -0.47, "hydrogen_bonds_accepted": 0, "angle_from_the_leaving_atom": 82}, {"atoms": "Sn6–O13", "group": "OH", "length_ang": 2.005, "bond_order": 0.64, "charge": -0.95, "hydrogen_bonds_accepted": 0, "angle_from_the_leaving_atom": 94}]}, "intermediate 2", "saddle 3", "the products' complex"], "barrier_at_25_C_kJ_per_mol": {"ωB97M-V": 51.3, "PBE0-D3(BJ)": 47.1, "r²SCAN-D4": 48.6, "LC-ωPBE-D3(BJ)": 53.1, "ωB97M-V in C-PCM": 48.6}}, "net_reaction": {"about": "That bond's reaction with the neutral reagent, between separate molecules in the continuum with no explicit water, each at 1 mol/L but for water, which is pure. Against eight measured equilibria, ωB97M-V's net reactions are 28 kJ/mol (109%) too favourable for the four in which HF replaces a borate's OH, and 6 (47%) off on average for the rest.", "smiles": "OO + [OH][Zn](<-[OH2])(<-[OH2])[O][Sn]([OH])([OH])[OH] >> O[O][Sn]([OH])([OH])[OH] + [OH][Zn]([OH])(<-[OH2])<-[OH2]", "free_energy_at_25_C_kJ_per_mol": {"ωB97M-V": 18.9, "PBE0-D3(BJ)": 22.4, "r²SCAN-D4": 19.7, "LC-ωPBE-D3(BJ)": 20.9, "CCSD(T)": 19.5, "ωB97M-V in C-PCM": 29.9}, "energy_without_thermal_terms_by_ωB97M-V_kJ_per_mol": 50.9}, "other_saddles_or_held_points": {"about": "These are the structures' own B3LYP-D4 energies, with no thermal terms, above the reactants' complex. None is on the paths above.", "list": [{"between": ["the products' complex", "an intermediate with the bond whole, and a new group other than water on the metal"], "is_a_saddle": true, "energy_kJ_per_mol": 51.4, "changing_bonds_ang": ["O–Sn 3.39"]}, {"between": ["intermediate 1", "an intermediate with the bond whole, and a new group other than water on the metal"], "is_a_saddle": true, "energy_kJ_per_mol": 55.3, "changing_bonds_ang": ["O–Sn 2.32", "O–H 1.21", "O–H 1.22"]}, {"between": ["intermediate 2", "an intermediate with the bond whole, and a new group other than water on the metal"], "is_a_saddle": true, "energy_kJ_per_mol": 56.2, "changing_bonds_ang": ["O–Sn 2.31", "O–H 1.21", "O–H 1.21"]}]}, "starts_in_the_search": 11026, "series": ["Sn(OH)₃ bound to a metal through O, in which what changes is the group that leaves", "Sn(OH)₃–OZn(OH)(H₂O)₂ with each etchant"], "structures_ang": {"the separate cluster": ["O 1.098 -1.063 3.352", "Zn 0.649 -0.524 1.598", "O 0.234 1.559 1.479", "O -1.304 -1.234 1.210", "O 1.498 -0.805 -0.123", "Sn 0.524 -0.113 -1.642", "O 1.264 -0.214 -3.478", "O -1.283 -0.991 -1.502", "O 0.291 1.840 -1.240", "H 2.000 -0.791 3.575", "H 0.158 1.841 0.530", "H -0.598 1.819 1.905", "H -2.008 -0.744 1.663", "H -1.501 -1.165 0.239", "H 1.357 -1.136 -3.773", "H -1.971 -0.546 -2.026", "H -0.407 2.266 -1.766"], "the reactants' complex": ["O -0.174 -0.568 3.846", "Zn -0.163 -0.126 1.834", "O 1.653 0.935 2.088", "O -1.176 1.577 1.263", "O 0.666 -1.023 0.268", "Sn 1.035 -0.051 -1.588", "O 1.184 0.999 -3.353", "O -0.699 1.127 -1.217", "O 2.682 -1.236 -1.944", "O -2.910 -0.292 -1.453", "O -2.379 -1.566 -1.019", "O -1.892 -1.329 1.608", "O 2.182 1.263 -0.437", "O -0.176 -1.572 -2.357", "H -0.563 -1.423 4.096", "H -0.712 1.892 -1.812", "H 1.920 1.148 1.130", "H -1.022 1.541 0.255", "H -0.740 2.386 1.573", "H 2.003 0.753 -3.809", "H 1.561 1.787 2.541", "H 3.474 -0.802 -1.592", "H 0.690 -0.525 4.288", "H -2.109 0.315 -1.365", "H -2.103 -1.429 0.636", "H -2.694 -0.973 2.021", "H 2.047 2.177 -0.730", "H 0.274 -1.894 0.107", "H -1.522 -1.652 -1.575", "H -0.338 -1.438 -3.303"], "saddle 1": ["O -0.556 -1.049 3.142", "Zn -1.195 -0.191 1.426", "O -0.386 1.680 1.563", "O -3.002 -0.425 0.856", "O -0.022 -0.844 -0.061", "Sn 0.342 0.203 -1.830", "O 0.518 1.057 -3.672", "O -0.701 1.751 -1.032", "O -0.093 -1.563 -2.725", "O -2.789 -0.467 -1.746", "O -2.669 -1.881 -2.031", "O 2.067 -1.002 3.065", "O 2.260 0.390 -1.206", "O 2.273 1.134 1.386", "H -0.891 -1.945 3.305", "H -0.514 1.966 0.614", "H 0.600 1.574 1.631", "H -2.895 -0.447 -0.733", "H -3.593 0.271 1.177", "H 0.647 2.016 -3.603", "H -0.726 2.509 -1.638", "H -0.023 -1.484 -3.690", "H 0.452 -1.107 3.154", "H -1.717 -1.925 -2.324", "H 2.446 -1.785 2.637", "H 2.226 -0.256 2.433", "H 2.787 0.920 -1.826", "H -0.154 -1.786 -0.249", "H 2.343 0.899 0.419", "H 2.966 1.788 1.559"], "intermediate 1": ["O -0.664 -1.062 3.212", "Zn -1.138 -0.175 1.478", "O -0.289 1.669 1.652", "O -2.857 -0.261 0.595", "O 0.061 -0.861 0.037", "Sn 0.122 0.159 -1.807", "O 0.041 0.929 -3.693", "O -0.494 1.914 -0.915", "O 0.100 -1.738 -2.608", "O -2.183 -0.227 -1.773", "O -2.509 -1.549 -2.263", "O 1.957 -0.992 3.140", "O 2.096 0.475 -1.366", "O 2.337 0.998 1.284", "H -1.000 -1.967 3.320", "H -0.404 1.954 0.689", "H 0.689 1.525 1.707", "H -2.535 -0.235 -0.725", "H -3.456 0.468 0.813", "H 0.040 1.898 -3.656", "H -1.353 2.210 -1.255", "H 0.317 -1.717 -3.553", "H 0.345 -1.118 3.251", "H -1.591 -1.886 -2.480", "H 2.348 -1.820 2.821", "H 2.151 -0.324 2.435", "H 2.494 1.134 -1.957", "H -0.026 -1.814 -0.115", "H 2.304 0.826 0.301", "H 3.093 1.585 1.432"], "saddle 2": ["O -3.746 0.191 -1.189", "Zn -1.896 0.116 -0.203", "O -1.652 2.125 -0.970", "O -1.370 1.059 1.617", "O -0.146 -0.393 -1.065", "Sn 1.759 0.402 -0.653", "O 2.528 -1.469 -1.130", "O 1.927 1.288 -2.479", "O 0.694 1.937 0.266", "O 1.621 -0.634 1.354", "O 2.707 -1.584 1.481", "O -0.245 -2.068 1.911", "O 3.557 1.198 -0.095", "O -2.275 -1.657 0.618", "H -4.115 -0.672 -1.440", "H 1.145 1.093 -3.017", "H -0.728 2.314 -0.657", "H -0.492 1.457 1.345", "H -1.164 0.387 2.285", "H 3.365 -1.381 -1.611", "H -1.613 2.144 -1.939", "H 1.288 2.643 0.562", "H -3.802 0.748 -1.983", "H 2.837 -1.824 0.518", "H 0.675 -1.294 1.600", "H -0.432 -1.957 2.855", "H 3.916 0.722 0.669", "H -0.082 -1.351 -1.194", "H -1.203 -1.890 1.354", "H -3.056 -1.648 1.190"], "intermediate 2": ["O 1.859 -0.159 3.403", "Zn 0.770 0.143 1.667", "O -0.515 1.749 1.642", "O -0.656 -1.201 2.463", "O 0.683 -0.761 -0.108", "Sn 0.115 0.238 -1.913", "O -0.281 1.103 -3.731", "O -0.964 1.690 -0.874", "O 0.888 -1.370 -2.970", "O -1.708 -0.892 -1.847", "O -1.551 -2.236 -2.396", "O -2.571 -1.315 0.636", "O 1.890 1.250 -1.586", "O 2.375 1.317 0.962", "H 1.720 -1.008 3.854", "H -1.336 1.571 2.127", "H -0.774 1.788 0.650", "H -1.412 -1.280 1.808", "H -1.052 -0.920 3.303", "H -0.757 1.937 -3.598", "H -1.911 1.635 -1.077", "H 1.564 -1.827 -2.447", "H 2.821 -0.051 3.320", "H -0.613 -2.201 -2.732", "H -3.070 -2.144 0.602", "H -2.233 -1.166 -0.297", "H 1.916 2.078 -2.089", "H 0.175 -1.584 -0.039", "H 2.244 1.396 -0.041", "H 2.382 2.222 1.310"], "saddle 3": ["O -0.859 -2.518 0.041", "Zn -1.375 -0.632 -0.840", "O -1.896 1.104 -2.005", "O 0.310 -0.794 -2.015", "O -1.359 0.317 0.851", "Sn 1.735 0.035 1.524", "O 1.046 -1.875 1.756", "O 0.905 0.604 3.298", "O 3.661 0.106 2.116", "O 1.171 1.821 0.606", "O 0.013 2.413 1.245", "O -3.027 -1.581 -1.679", "O 2.290 -0.471 -0.398", "O 0.484 2.309 -1.948", "H -0.512 -3.163 -0.593", "H -1.074 1.672 -2.012", "H -2.581 1.638 -1.574", "H 1.121 -0.688 -1.408", "H 0.386 -0.079 -2.666", "H 0.656 -1.983 2.638", "H 0.452 1.452 3.153", "H 3.720 0.374 3.047", "H -0.111 -2.334 0.687", "H -0.671 1.661 1.110", "H -3.739 -0.996 -1.988", "H -3.455 -2.249 -1.118", "H 2.842 -1.269 -0.391", "H -1.463 -0.256 1.622", "H 0.799 2.111 -1.025", "H 0.531 3.273 -2.034"], "the products' complex": ["O 3.648 0.049 1.396", "Zn 1.507 0.050 1.612", "O -0.512 0.023 2.081", "O 1.908 0.029 3.642", "O 1.443 1.738 0.485", "Sn -1.553 0.268 -1.854", "O 0.398 0.992 -1.693", "O -3.340 -0.806 -1.631", "O -1.275 -0.357 -3.798", "O -0.641 -1.560 -1.117", "O -1.626 -2.451 -0.513", "O 1.314 -1.619 0.494", "O -2.364 1.979 -2.651", "O -1.860 0.922 0.110", "H 3.936 0.216 0.484", "H -1.074 0.375 1.295", "H -0.746 0.569 2.846", "H 0.885 2.428 0.877", "H 1.251 -0.418 4.201", "H 2.774 -0.312 3.920", "H -3.656 -1.099 -2.499", "H -0.838 -1.222 -3.798", "H 0.631 1.539 -2.457", "H -2.472 -2.054 -0.869", "H 0.999 1.493 -0.419", "H 0.519 -1.585 -0.166", "H 4.092 -0.774 1.659", "H -2.648 2.568 -1.936", "H -2.802 0.849 0.328", "H 2.100 -1.831 -0.031"], "saddle 4": ["O -3.669 -0.302 1.122", "Zn -0.099 -0.090 1.435", "O 1.376 1.432 1.844", "O 0.200 -0.701 3.416", "O 1.106 -0.916 0.047", "Sn 1.775 -0.087 -1.762", "O 1.808 1.649 -0.718", "O 2.271 0.818 -3.520", "O 0.305 -1.209 -2.617", "O -1.292 1.287 -1.717", "O -1.967 0.058 -2.074", "O -1.494 1.157 0.869", "O 3.537 -1.044 -1.731", "O -1.426 -1.806 1.260", "H -0.575 -1.094 3.850", "H 1.665 1.643 0.909", "H 2.164 1.084 2.290", "H -1.355 1.277 -0.702", "H 0.518 -0.008 4.019", "H 2.161 2.379 -1.249", "H 1.558 1.402 -3.820", "H 0.393 -1.173 -3.584", "H -4.113 -0.342 0.262", "H -1.186 -0.524 -2.296", "H -2.943 0.385 1.014", "H -2.350 -1.443 1.230", "H 3.612 -1.600 -0.939", "H 0.817 -1.830 -0.105", "H -1.391 2.031 1.270", "H -1.406 -2.433 1.999"]}, "run_times": ["search by a learned potential (OrbMol-v2) plus a model of solvation (30 atoms): 784 s on 32 vCPUs (Intel Xeon).", "convergence of saddles, with the descents to their ends, by B3LYP-D4 in C-PCM water, in PySCF, 12 runs (30 atoms): 829 to 4,829 s each on 16 vCPUs (AMD EPYC, Intel Xeon).", "relaxation of the lowest candidates by B3LYP-D4 in C-PCM water, in PySCF, 6 runs (30 atoms): 344 to 1,132 s each on 16 vCPUs (AMD EPYC, Intel Xeon).", "search by a learned potential (OrbMol-v2) plus a model of solvation, 6 runs (11 to 30 atoms): 84 to 2,884 s each on 16 vCPUs (AMD EPYC).", "vibrations by B3LYP-D4 in C-PCM water, in PySCF, 10 runs (30 atoms): 910 to 1,411 s each on 32 vCPUs (AMD EPYC, Intel Xeon).", "def2-TZVPD single points in PySCF, in four functionals in SMD water, and in ωB97M-V also in C-PCM and a vacuum, 17 runs (30 atoms): 936 to 1,275 s each on 8 vCPUs (AMD EPYC, Intel Xeon).", "relaxation of the lowest candidates by B3LYP-D4 in C-PCM water, in PySCF (17 atoms): 304 s on 8 vCPUs (AMD EPYC).", "vibrations by B3LYP-D4 in C-PCM water, in PySCF (17 atoms): 449 s on 16 vCPUs (AMD EPYC).", "relaxation of the lowest candidates by B3LYP-D4 in C-PCM water, in PySCF, 4 runs (4 to 13 atoms): 19 to 191 s each on 4 vCPUs (AMD EPYC).", "vibrations by B3LYP-D4 in C-PCM water, in PySCF, 4 runs (4 to 13 atoms): 13 to 200 s each on 4 vCPUs (AMD EPYC, Intel Xeon).", "search by a learned potential (OrbMol-v2) plus a model of solvation, 2 runs (4 to 10 atoms): 60 to 230 s each on 4 vCPUs (AMD EPYC).", "def2-TZVPD single points in PySCF, in four functionals in SMD water, and in ωB97M-V also in C-PCM and a vacuum, 5 runs (4 to 17 atoms): 22 to 752 s each on 4 vCPUs (AMD EPYC, Intel Xeon)."]}